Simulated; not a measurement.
{"formula": "K3NpO4(OH)2", "space_group": "Pccn", "property": "refractive index and optical absorption", "method": {"name": "r²SCAN with spin–orbit coupling, by independent particles, with the shift that would give HSE06's gap without the coupling, and without excitons, local fields or phonons", "program": "dft", "known_error": "In our tests it missed 15 measured gaps of compounds of Tl, Pb or Bi by 0.4 eV on average, mostly too low, and eight refractive indices were 4% too high."}, "notes": ["Each transition is smeared by 0.1 eV, which limits how well an onset is placed.", "The remaining notes are on the crystal's structure and ground state.", "Where empty 5f levels set the gap, that in r²SCAN can be far narrower than a hybrid functional's, and we haven't tested it against measurement.", "With spin–orbit coupling a gap in r²SCAN is usually too narrow, so it needn't be nearer the real one than the gap without."], "caution": "Some of these results are doubtful; see the notes after them.", "structure": {"cell": {"a": 9.95, "b": 10.878, "c": 6.636}, "sites": [["K", "4c", 0.25, 0.25, 0.0901], ["K", "8e", 0.0866, 0.6563, 0.0082], ["Np", "4a", 0, 0, 0], ["O", "8e", 0.0609, 0.1392, 0.853], ["O", "8e", 0.1225, 0.0615, 0.281], ["O", "8e", 0.1455, 0.5972, 0.4011], ["H", "8e", 0.2084, 0.0206, 0.2979]], "relaxed_in": "r²SCAN", "starting_structure": "a calculated one from the Materials Project"}, "values": {"refractive_index_at_long_wavelengths": 1.7, "electronic_permittivity": 2.87, "refractive_index_at_589_nm": 1.73, "refractive_index_at_589_nm_by_polarisation": {"along a": 1.74, "along b": 1.78, "along c": 1.68}, "birefringence_at_long_wavelengths": 0.096, "birefringence_at_589_nm": 0.102, "abbe_number": 25, "onset_of_direct_absorption_at_1_per_μm_eV": 3.71, "onset_above_band_gap_eV": 0.46, "onset_of_direct_absorption_at_10_per_μm_eV": 4.7, "direct_absorption_at_589_nm_per_μm": 0, "efficiency_of_an_ideal_solar_cell_0.5_μm_thick_by_direct_absorption_percent": 1.1}, "ground_state": {"method": "r²SCAN", "program": "dft", "energy_above_hull_meV_per_atom": 0, "magnetic_order": "none"}, "notes_on_the_results": {"notes": ["Every transition is moved up by 1.88 eV, which without the coupling would make the least direct gap 3.52 eV, as in HSE06. The coupling narrows r²SCAN's least direct gap by 0.27 eV, to 1.37 eV, which the shift makes 3.25 eV. It narrows r²SCAN's band gap by 0.27 eV, and the same change turns the 3.52 eV in HSE06 into 3.25 eV.", "Direct absorption that is under 1 per μm, but can still matter in a thick piece, begins at the least direct gap of 3.25 eV.", "The polarisations' onsets lie close together: their spread, from where one reaches 1 per μm to where all do, is 0.03 eV.", "Up to 10 eV, the mean ε₂, smoothed by 0.1 eV, has 6 peaks, of which the lowest in energy and the most prominent are 0.51 at 3.9 eV, 2.1 at 5.0 eV, 3.7 at 7.8 eV and 3.1 at 9.3 eV.", "Without the coupling, by the same functional and shift, absorption would reach 1 per μm at 4.35 eV, which is 0.83 eV above its band gap of 3.52 eV; the spread between polarisations would be 0.11 eV; the index at 589 nm would be 1.78; the Abbe number would be 29.0; a film's efficiency would be 0.2%.", "With an empty 5f shell, the real absorption can begin far under HSE06's gap. UO₃'s begins about 1 eV under it (Wei et al., Chem. Sci. 16, 6744, 2025), and uranyl salts absorb from 2.5 eV (Skrodzki et al., Sci. Rep. 8, 11629, 2018), though our HSE06 gives UO₂F₂ a gap of 5.0 eV. The shift exceeds the unshifted direct gap with the coupling, so the strength of the absorption near the edge is uncertain. r²SCAN misplaces the f levels of Np, so the transitions from or to them are unreliable.", "The remaining notes are on the crystal's structure and ground state.", "The ground state's band edges weren't searched for again with spin–orbit coupling, so its gap with that may be too wide."]}, "run_times": {"this_property": ["r²SCAN single point (48 atoms, 16 k-points): 52 s on 4 vCPUs (AMD EPYC).", "HSE06 single point (48 atoms, 16 k-points): 4.3 min on 32 vCPUs (AMD EPYC).", "r²SCAN+SOC single point with band energies (48 atoms, 16 k-points, with a search for the band edges over many further k-points): 32 min on 16 vCPUs (AMD EPYC).", "r²SCAN+SOC single point with independent-particle optics (48 atoms, 54 k-points, 432-point k-mesh for the optics, 396 empty bands): 74 min on 32 vCPUs (AMD EPYC).", "r²SCAN single point with independent-particle optics, 2 runs (48 atoms, 198 empty bands): 8.1 min (54 k-points, 432-point k-mesh for the optics) and 12 min (24 k-points, k·p interpolation between the k-points) on 16 vCPUs (AMD EPYC).", "Together these used 56 vCPU-hours."]}}